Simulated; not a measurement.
{"formula": "La5HgTe4", "space_group": "I4/m", "property": "optical response and colour of a metal", "method": {"name": "r²SCAN+rVV10", "program": "dft", "known_error": "In our tests on 21 metals, its reflectance near 633 nm missed the measured one by 4 percentage points in the median, but by 19 to 28 in copper, TiN and AuAl₂, and in an earlier test by 38 in VN."}, "notes": ["The spectrum is that of independent particles, without local fields or spin–orbit coupling. The free electrons' damping isn't calculated, but taken as 0.1 eV. The transitions between bands are smeared by 0.1 eV, and their lifetimes, which would smooth peaks and dips, are left out.", "A reflectance is a flat surface's at normal incidence, and the colour is that of its mirror reflection in daylight. They and ε are means over polarisations. The film is free-standing and has that mean ε, and the sunlight is AM1.5G. The sphere is far smaller than the wavelength, and a value for a range is a mean over photon energy. The dip is the lowest clear local minimum from 390 to 750 nm, and its place is only rough.", "r²SCAN+rVV10 misplaces the f levels of La, so the transitions from or to them are unreliable.", "The lowest plasmon is taken as the first energy at which ε₁ rises through zero with an ε₂ under 2, or under 5 if that zero is sharp. The strongest peak of energy loss can lie far higher. Over 8 eV ε₁ often grazes zero, so the plasmon can be many eV wide, and another zero could have counted. Its energy hasn't been tested against measurement."], "structure": {"cell": {"a": 10.202, "c": 6.459}, "sites": [["La", "2a", 0, 0, 0], ["La", "8h", 0.2055, 0.4006, 0], ["Hg", "2b", 0, 0, 0.5], ["Te", "8h", 0.0968, 0.6976, 0]], "relaxed_in": "r²SCAN+rVV10", "starting_structure": "a calculated one from the Alexandria database"}, "values": {"unscreened_plasma_energy_of_free_electrons_eV": 2.11, "least_unscreened_plasma_energy_over_polarisations_eV": 2.02, "polarisation_of_plasmon_and_onset": "none, as they are those of the mean ε", "lowest_plasmon_eV": 10.76, "interband_onset_eV": null, "reflectance_percent": {"450 nm": 21, "550 nm": 22, "633 nm": 38, "650 nm": 40}, "permittivity_at_633_nm": {"ε1": -1.2, "ε2": 5.8}, "dip_in_reflectance": {"wavelength_nm": 510, "reflectance_percent": 19}, "interband_ε2": {"0.5 eV": 37, "0.75 eV": 39, "1 eV": 29, "1.25 eV": 16, "1.5 eV": 11, "2 eV": 5.3, "3 eV": 4.8, "5 eV": 7.5}, "plasmonic_quality_−ε1/ε2_at_633_nm": 0.2, "colour_CIELAB": {"L*": 57, "a*": 16, "b*": 7, "C*": 17}, "sunlight_absorbed_by_an_opaque_piece_percent": 56, "daylight_through_a_10_nm_film_percent": 65, "width_of_hyperbolic_range_eV": 0.0, "absorption_of_a_small_sphere_in_water_um2_per_um3": {"400 to 700 nm": 21, "700 to 1350 nm": 12}, "mean_interband_ε2_from_800_to_2500_nm": 26}, "ground_state": {"method": "r²SCAN+rVV10", "program": "dft", "energy_above_hull_meV_per_atom": 0, "magnetic_order": "none"}, "notes_on_the_results": {"notes": ["The free electrons' plasma energy is 2.11 eV (2.1 across c and 2.0 along c). The mean ε₁ first rises through zero at 0.38 eV, but with an ε₂ of 44 that is too damped to count as a plasmon. The lowest zero that is sharp, or has little loss, is the plasmon at 10.76 eV.", "Up to 8 eV, the mean ε₂ of the transitions between bands has a local peak of 9.3 at 4.6 eV. It is already over 1 at 0.3 eV, the lowest energy that is looked at, so no onset is given. A clear window, in which it stays under 1 just above the plasmon, is looked for only where the plasmon lies under 5 eV.", "At 633 nm, by axis, ε is −0.13 + 5.5i across c and −3.2 + 6.4i along c. Depending on the polarisation, it reflects 33% across c and 49% along c, a contrast of 16 points.", "Between 0.5 and 5 eV, a small sphere of it in water absorbs with its most prominent peak at 2.06 eV, where its cross-section for each volume is 32 μm² per μm³ and ε is −2.1 + 4.5i for the polarisation that absorbs most. By 5 eV that cross-section has risen further, to 47. The sphere's plasmon needs ε₁ near −3.5 and a small ε₂.", "From 1.98 eV to 2.21 eV, ε₁ is negative for one polarisation and positive for another, and that is the widest of several such stretches. But to count as hyperbolic it has to be larger in size than ε₂ in both, and no such range is 0.05 eV wide. Within that stretch it comes nearest at 2.14 eV, where ε is 1.3 + 4.8i across c and −0.96 + 3.6i along c."]}, "run_times": {"this_property": ["r²SCAN+rVV10 single point with independent-particle optics (10 atoms, 180 k-points, 90-point k-mesh for the optics, 221 bands, k·p interpolation between the k-points): 3.5 min on 4 vCPUs (Intel Xeon)."]}}